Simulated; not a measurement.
{"formula": "K4CdBr6", "space_group": "R-3c", "property": "Bader charges", "method": {"name": "r²SCAN+rVV10, with Bader's analysis of the density", "program": "our DFT code", "known_error": "In our tests on over 100 crystals, our DFT code's and VASP's mean charges of an element differed by 0.01 e in the median, and by about 0.3 e at most, in perchlorates, where our DFT code's match a calculation with all the electrons."}, "notes": ["A Bader charge is not an oxidation state: in a salt it's usually smaller, and in an alloy it also counts how the atoms share the space.", "Our own script averages the atoms' charges, and gives any maximum of the density on a bond between two like atoms of a non-metal or metalloid to those atoms.", "The remaining notes are on the crystal's structure and ground state.", "The gap of a halide in r²SCAN+rVV10 is typically 25 to 35% too narrow, by our tests."], "structure": {"cell": {"a": 12.6, "c": 15.493}, "sites": [["K", "6a", 0, 0, 0.25], ["K", "18e", 0.3823, 0, 0.25], ["Cd", "6b", 0, 0, 0], ["Br", "36f", 0.0344, 0.1955, 0.396]], "relaxed_in": "r²SCAN+rVV10", "starting_structure": "a calculated one from the Materials Cloud three-dimensional crystals database, as copied in the data set Massive Atomic Diversity"}, "values": {"mean_charges_e": {"K": 0.85, "Cd": 1.06, "Br": -0.74}, "mean_basin_volumes_Å3": {"K": 21.7, "Cd": 16.8, "Br": 40.6}}, "ground_state": {"method": "r²SCAN+rVV10", "program": "our DFT code", "energy_above_hull_meV_per_atom": 0, "magnetic_order": "none"}, "notes_on_the_results": {"notes": ["The basins leave out 2% of the cell, where the density is under 0.001 electrons per bohr³."]}, "run_times": {"this_property": ["Our DFT code, r²SCAN+rVV10 single point with Bader charges (22 atoms, 54 k-points): 15 s on 16 vCPUs (AMD EPYC)."]}}